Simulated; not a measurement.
{"formula": "YAu2Zn3", "space_group": "C2/m", "property": "Bader charges", "method": {"name": "r²SCAN, with Bader's analysis of the density", "program": "our DFT code", "known_error": "In our tests on over 100 crystals, our DFT code's and VASP's mean charges of an element differed by 0.01 e in the median, and by about 0.3 e at most, in perchlorates, where our DFT code's match a calculation with all the electrons."}, "notes": ["Sites are numbered by element in the order of the structure's list, and are given only where an element's atoms differ by 0.05 e or more.", "A Bader charge is not an oxidation state: in a salt it's usually smaller, and in an alloy it also counts how the atoms share the space.", "Our own script averages the atoms' charges, and gives any maximum of the density on a bond between two like atoms of a non-metal or metalloid to those atoms.", "Electrons between the atoms, as in an electride, count as an atom's unless the density has a maximum there.", "The values leave out spin–orbit coupling."], "values": {"mean_charges_e": {"Y": 1.82, "Au": -1.24, "Zn": 0.22}, "charges_of_unlike_sites_e": {"Au1": -1.36, "Au2": -1.12, "Zn1": 0.21, "Zn2": 0.26, "Zn3": 0.19}, "mean_basin_volumes_Å3": {"Y": 15.5, "Au": 25.2, "Zn": 14.4}}, "structure": {"cell": {"a": 13.858, "b": 4.176, "c": 8.473, "beta": 117.27}, "sites": [["Y", "4i", 0.1383, 0, 0.0179], ["Au", "4i", 0.2169, 0, 0.732], ["Au", "4i", 0.4532, 0, 0.8146], ["Zn", "4i", 0.0527, 0, 0.3894], ["Zn", "4i", 0.2966, 0, 0.4842], ["Zn", "4i", 0.4081, 0, 0.3107]], "relaxed_in": "r²SCAN", "starting_structure": "a calculated one from the Alexandria database"}, "ground_state": {"method": "r²SCAN", "program": "our DFT code", "energy_above_hull_meV_per_atom": 53, "magnetic_order": "none"}, "notes_on_the_results": {"notes": ["The remaining notes are on the crystal's structure and ground state.", "The crystal lies 53 meV per atom above another structure of this formula, one from OQMD in space group P6/mmm."]}, "run_times": {"this_property": ["Our DFT code, r²SCAN single point with Bader charges (12 atoms, 432 k-points): 38 s on 16 vCPUs (Intel Xeon)."]}}